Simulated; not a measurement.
{"formula": "BaCa2SnBr8", "space_group": "P2/m", "property": "Mössbauer parameters", "of": {"nucleus": "119Sn"}, "method": {"name": "r²SCAN+rVV10", "program": "dft", "known_error": "In our tests its isomer shifts missed 27 measured ones by 0.12 mm/s on average, and its splittings were typically a quarter off, and too large for tin(II)."}, "notes": ["The parameters are for atoms at rest. Velocities are for the γ ray of 23.87 keV. The splitting has the sign of eQVzz, for the excited level's tabulated quadrupole moment Q of −132 mb (Stone, IAEA, INDC(NDS)-0833, 2021).", "The isomer shift is against CaSnO₃ or SnO₂, from the density at the nucleus by a straight line that is fitted to the measured shifts of 27 sites. How well it ranks similar crystals hasn't been tested.", "Spin–orbit coupling is left out, which can move the gradients at and beside Sn. In our tests it moved some heavy elements' by next to nothing, and Bi's in Bi₂Se₃ by over half.", "The remaining notes are on the crystal's structure and ground state.", "The gap of a halide in r²SCAN+rVV10 is typically 25 to 35% too narrow, by our tests.", "With spin–orbit coupling a gap in r²SCAN+rVV10 is usually too narrow, so it needn't be nearer the real one than the gap without."], "structure": {"cell": {"a": 6.751, "b": 8.923, "c": 7.015, "beta": 90.38}, "sites": [["Ba", "1a", 0, 0, 0], ["Ca", "2l", 0.5, 0.2562, 0.5], ["Sn", "1b", 0, 0.5, 0], ["Br", "2m", 0.2662, 0, 0.6273], ["Br", "2n", 0.2567, 0.5, 0.6486], ["Br", "4o", 0.2649, 0.2666, 0.1563]], "relaxed_in": "r²SCAN+rVV10", "starting_structure": "a calculated one from the Alexandria database"}, "values": {"sites": {"Sn": {"isomer_shift_mm_per_s": 4.25, "quadrupole_splitting_mm_per_s": -0.26, "Vzz_1e21_V_per_m2": 3.07, "asymmetry": 0.28, "Vzz_axis": "towards a neighbouring Br"}}}, "ground_state": {"method": "r²SCAN+rVV10", "program": "dft", "energy_above_hull_meV_per_atom": 63, "magnetic_order": "none"}, "notes_on_the_results": {"notes": ["By Löwdin's projections, Sn's valence shell holds 1.95 s and 1.40 p electrons, of which the p orbital along the axis of Vzz holds 0.45 electrons, and the two across it 0.47 each on average. These counts move charge from anions to cations, so they compare only between sites with like neighbours, and to about 0.03 electron. In our tests an imbalance of under 0.2 electron followed the gradient poorly. In a few test crystals an s electron was worth about +3.6 mm/s of shift, and a p electron −0.4."]}, "run_times": {"this_property": ["r²SCAN+rVV10 single point with electric field gradients (12 atoms, 96 k-points): 12 s on 16 vCPUs (Intel Xeon).", "r²SCAN+rVV10 single point (12 atoms, 96 k-points): 17 s on 16 vCPUs (Intel Xeon).", "Together these used 7.7 vCPU-minutes."]}}